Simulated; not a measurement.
{"formula": "Y2Hf2O5Se2", "space_group": "I4/mmm", "property": "elastic stiffness", "method": {"name": "r²SCAN, from the stresses under strains of about 1% with the atoms relaxed, at 0 K", "program": "dft", "known_error": "In our tests of r²SCAN on semiconductors and insulators without moments, the bulk modulus was typically 6% from the measured one (167 crystals), and the shear modulus 4%, mostly too high (57)."}, "notes": ["The constants are the independent ones, in Voigt's notation, with x along a and y in the plane of a and b.", "The first three moduli are a polycrystal's, as Hill's means of Reuss's and Voigt's bounds, and they give the sound speeds and the Debye temperature. The hydrostatic bulk modulus is a single crystal's, in the limit of zero pressure. The minimum conductivity is Cahill's estimate of what vibrations alone would carry in the same solid fully disordered, at high temperature, and isn't the crystal's.", "An elastically stable crystal can still have unstable vibrations.", "The values leave out spin–orbit coupling.", "The remaining notes are on the crystal's structure and ground state.", "The gap in r²SCAN is typically 20 to 30% too narrow, by our tests.", "With spin–orbit coupling a gap in r²SCAN is usually too narrow, so it needn't be nearer the real one than the gap without."], "structure": {"cell": {"a": 3.944, "c": 24.362}, "sites": [["Y", "4e", 0, 0, 0.3343], ["Hf", "4e", 0, 0, 0.0796], ["O", "2a", 0, 0, 0], ["O", "8g", 0, 0.5, 0.1031], ["Se", "4e", 0, 0, 0.2065]], "relaxed_in": "r²SCAN", "starting_structure": "a calculated one, made by putting other elements into a structure from the Materials Project or the Crystallography Open Database and relaxing it with the learned potential PET-OMat"}, "values": {"bulk_modulus_GPa": 123, "shear_modulus_GPa": 56.8, "young_modulus_GPa": 148, "poisson_ratio": 0.3, "elastically_stable": true, "elastic_constants_GPa": {"C11": 238, "C12": 65.8, "C13": 85.9, "C33": 166, "C44": 39.6, "C66": 89.0}, "density_g_per_cm3": 6.77, "hydrostatic_bulk_modulus_GPa": 122, "bulk_modulus_bounds_GPa": [122, 124], "shear_modulus_bounds_GPa": [53.0, 60.6], "universal_anisotropy_index": 0.73, "bulk_over_shear_modulus": 2.17, "young_moduli_along_x_y_z_GPa": [191, 191, 117], "linear_compressibilities_along_x_y_z_per_TPa": [2.24, 2.24, 3.71], "longitudinal_sound_speed_km_per_s": 5.42, "transverse_sound_speed_km_per_s": 2.9, "mean_sound_speed_km_per_s": 3.23, "debye_temperature_K": 373, "minimum_lattice_thermal_conductivity_W_per_m_K": 0.94}, "ground_state": {"method": "r²SCAN", "program": "dft", "energy_above_hull_meV_per_atom": 35, "magnetic_order": "none"}, "run_times": {"this_property": ["r²SCAN relaxation in a fixed cell for the elastic constants, 4 runs (11 atoms, 128 k-points): from 11 s (5 steps) to 16 s (6 steps) on 16 vCPUs (AMD EPYC), summing to 54 s.", "r²SCAN relaxation in a fixed cell for the elastic constants (11 atoms, 128 k-points, 3 steps): 18 s on 4 vCPUs (AMD EPYC).", "Together these used 16 vCPU-minutes."]}}